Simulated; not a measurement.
{"formula": "CaCu3Ni4O12", "space_group": "Im-3", "property": "magnetic ground state among collinear orders", "method": {"name": "r²SCAN+U (U = 3 eV on Cu and 2.4 eV on Ni)", "program": "dft", "known_error": "On oxides and halides with a U in our tests, it told rightly whether a magnet has a net moment or is an antiferromagnet in 158 of 184, missed measured ordered moments by 0.3 μB on average, and gave an order to 10 of 11 that really have none. Its competing phases and elements may have used any of our builds. Put on one zero, their energies agreed within 0.13 meV per atom in nine of ten, but about one magnetic run in fifty ended in another state."}, "notes": ["The moments are spins alone, and a site's is that within a sphere whose radius is about 0.4 of its atom's shortest bond.", "The polarisation is averaged over about 0.1 eV."], "caution": "Some of these results are doubtful; see the notes after them.", "structure": {"cell": {"a": 7.163}, "sites": [["Ca", "2a", 0, 0, 0], ["Cu", "6b", 0, 0.5, 0.5], ["Ni", "8c", 0.25, 0.25, 0.25], ["O", "24g", 0, 0.1747, 0.3098]], "relaxed_in": "r²SCAN+U (U = 3 eV on Cu and 2.4 eV on Ni)", "starting_structure": "a calculated one from the Materials Project"}, "values": {"magnetic_order": "ferromagnetic", "kind_of_order_is_decided_in_this_method": true, "net_moment_μB_per_formula_unit": 3.0, "magnetisation_T": 0.19, "site_moments_μB": {"Cu": 0.1, "Ni": 1.02, "O": -0.12}, "spin_polarisation_at_fermi_level_percent": 100, "whole_band_gap_of_the_insulating_spin_eV": 1.25, "list_of_orders": [{"order": "parallel spins", "energy_meV_per_magnetic_atom": 0}, {"order": "spins opposed in 1/6 of the Ni–Ni pairs at 3.58 Å and 1/3 at 5.06 Å", "energy_meV_per_magnetic_atom": 47}, {"order": "spins opposed in 1/3 of the Ni–Ni pairs at 3.58 Å and half at 5.06 Å", "energy_meV_per_magnetic_atom": 95}, {"order": "spins opposed in 1/3 of the Ni–Ni pairs at 3.58 Å and 2/3 at 5.06 Å", "energy_meV_per_magnetic_atom": 102}, {"order": "spins opposed in all of the Ni–Ni pairs at 3.58 Å and none at 5.06 Å (0.8 μB on Ni)", "energy_meV_per_magnetic_atom": 316}]}, "ground_state": {"method": "r²SCAN+U", "program": "dft", "energy_above_hull_meV_per_atom": 54}, "notes_on_the_results": {"notes": ["By their coarse meshes of k-points, the list's energies can be several meV off.", "This is the lowest state found from 12 collinear starts. The list's distances and energies, per Ni, are from rougher runs with fewer k-points, on the structure relaxed from parallel spins. With the two compared states relaxed and with the full k-points, the best other state lies 45 meV per Ni higher. The list leaves out further states, from +214 up.", "The electrons with a U may settle in several states, and this is the lowest that a search found in this cell.", "It is a half-metal, with its gap in the minority spin.", "The crystal comes out as a metal with its U, which suits insulators: a U favours moments, and an order of charges or orbitals that would open a gap can be missed."]}}